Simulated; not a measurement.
{"formula": "Sc8MgZr2", "space_group": "C2/m", "property": "plasma frequency and Fermi velocity", "method": {"name": "r²SCAN", "program": "The DFT code and BoltzTraP2 26.3.1", "known_error": "In our tests on 28 metals, its plasma frequencies missed the measured ones by 13% in the median and were mostly too high, most of all in the magnets Fe and FeSn, at 1.7 and 2.6 times the measured."}, "notes": ["BoltzTraP2 interpolated the bands from 4562 irreducible k-points. The sums over the Fermi surface are at 300 K, without spin–orbit coupling. The plasma frequency is Drude's, unscreened. All electrons are taken to have one mean free path λ, which isn't calculated. Correlations that make electrons heavier are left out.", "These are the figures of the magnetic order that is given, and can change much with that order.", "The remaining notes are on the crystal's structure and ground state.", "r²SCAN can give a metal moments that are too large, or that the real one lacks, and can choose the wrong order."], "caution": "The crystal's structure or ground state is in some doubt; see the notes after the results.", "structure": {"cell": {"a": 16.822, "b": 4.525, "c": 7.339, "beta": 105.39}, "sites": [["Sc", "4i", 0.0957, 0, 0.4539], ["Sc", "4i", 0.1842, 0, 0.9098], ["Sc", "4i", 0.3581, 0, 0.8098], ["Sc", "4i", 0.4535, 0, 0.2801], ["Mg", "2a", 0, 0, 0], ["Zr", "4i", 0.2757, 0, 0.371]], "relaxed_in": "r²SCAN", "starting_structure": "a calculated one from the Alexandria database"}, "values": {"plasma_frequency_eV": 1.44, "rms_fermi_velocity_1e5_m_per_s": 1.36, "resistivity_times_mean_free_path_1e-16_ohm_m2": 35.4, "lowest_plasma_frequency_eV": 1.16, "highest_plasma_frequency_eV": 1.84, "resistivity_times_mean_free_path_along_best_axis_1e-16_ohm_m2": 22.7, "resistivity_times_mean_free_path_along_worst_axis_1e-16_ohm_m2": 50.4}, "ground_state": {"method": "r²SCAN", "program": "dft", "energy_above_hull_meV_per_atom": 58, "magnetic_order": "antiferromagnetic"}, "notes_on_the_results": {"notes": ["The plasma frequency is 1.84 eV along b, 1.20 at 16° from [101] and 1.16 at 26° from c, with a root mean square of 1.44. On their own k-mesh, these sums have 1.04 states per eV and atom at the Fermi level.", "The resistivity times λ is 22.7 × 10⁻¹⁶ Ω m² along b, 48.0 at 12° from [101] and 50.4 at 22° from c, with a harmonic mean of 35.4.", "The remaining notes are on the crystal's structure and ground state.", "In its magnetic order, a distortion shifts atoms by up to 0.01 Å, which is averaged out in the structure that is given."]}, "run_times": {"this_property": ["r²SCAN single point with band energies, 22 runs (22 atoms, 192 k-points, spin-polarised): from 7.5 min (bands at 76 k-points) to 15 min (bands at 320 k-points) on 16 vCPUs (AMD EPYC), summing to 3.9 h.", "BoltzTraP2, band interpolation and Boltzmann transport, 4 runs (22 atoms, 36 bands): from 5 s (76 irreducible k-points) to 25 s (1,658 irreducible k-points) on 4 vCPUs (AMD EPYC), summing to 48 s.", "BoltzTraP2, band interpolation and Boltzmann transport (22 atoms, 36 bands, 4,562 irreducible k-points): 2.0 min on 32 vCPUs (AMD EPYC).", "Together these used 64 vCPU-hours."]}}